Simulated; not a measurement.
{"formula": "La2Co2Ge2C", "space_group": "C2/m", "property": "Bader charges", "method": {"name": "r²SCAN, with Bader's analysis of the density", "program": "our DFT code", "known_error": "In our tests on over 100 crystals, our DFT code's and VASP's mean charges of an element differed by 0.01 e in the median, and by about 0.3 e at most, in perchlorates, where our DFT code's match a calculation with all the electrons."}, "notes": ["A Bader charge is not an oxidation state: in a salt it's usually smaller, and in an alloy it also counts how the atoms share the space.", "Our own script averages the atoms' charges, and gives any maximum of the density on a bond between two like atoms of a non-metal or metalloid to those atoms.", "Electrons between the atoms, as in an electride, count as an atom's unless the density has a maximum there.", "The remaining notes are on the crystal's structure and ground state.", "r²SCAN can give a metal moments that are too large, or that the real one lacks, and can choose the wrong order."], "structure": {"cell": {"a": 11.177, "b": 4.077, "c": 7.172, "beta": 127.87}, "sites": [["La", "4i", 0.4433, 0, 0.6988], ["Co", "4i", 0.1819, 0, 0.0718], ["Ge", "4i", 0.1849, 0, 0.7424], ["C", "2a", 0, 0, 0]], "relaxed_in": "r²SCAN", "starting_structure": "a calculated one from the Alexandria database"}, "values": {"mean_charges_e": {"La": 1.53, "Co": -0.1, "Ge": -0.81, "C": -1.25}, "mean_basin_volumes_Å3": {"La": 21.7, "Co": 13.9, "Ge": 22.4, "C": 13.1}}, "ground_state": {"method": "r²SCAN", "program": "our DFT code", "energy_above_hull_meV_per_atom": 0, "magnetic_order": "antiferromagnetic"}, "run_times": {"this_property": ["Our DFT code, r²SCAN single point with Bader charges (14 atoms, 360 k-points, spin-polarised): 66 s on 16 vCPUs (AMD EPYC)."]}}